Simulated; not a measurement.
{"material": "amorphous Al₀.₉Si₀.₁O₁.₅₅ on monolayer MoS₂", "family": "amorphous insulators on monolayer channels", "design": {"channel": "MoS2", "host": "Al", "guest": "Si", "share": 0.1, "nitrogen": 0}, "what": "one periodic stack of amorphous Al₀.₉Si₀.₁O₁.₅₅ and monolayer MoS₂, with two interfaces", "formula": "Al48Mo12H8O86S24Si5", "method": "A stack is periodic, with one perfect trigonal prismatic sheet of 12 formula units between the two faces of a film of the insulator. The film was melted and quenched alone by the learned potential PET-MAD, with every mass set to 25 u, and four hydrogens on each face, which extra anions balance (two H₂O in an oxide). Restraints kept it within 21 Å, the anions apart, and each hydrogen on an anion near its face. That potential, with D3's dispersion, laid the sheet on the film and set the stack's height. Then r²SCAN+rVV10 relaxed its atoms for up to about eight steps at Γ, and r²SCAN at one other k-point lined up the sheet and the film's middle by the potentials at their atoms. The insulator's edges are medians over 6 cells of the glass alone, which PET-MAD quenched and r²SCAN relaxed. They are from PBE0 with 1/ε∞ of exact exchange, in one snapshot of PET-MAD's zero-point and 300 K vibrations. The sheet is cut from the 2H crystal, as r²SCAN+rVV10 relaxes that. Its edges are the free sheet's in HSE06, each moved as spin–orbit coupling moves r²SCAN's. The code is our DFT code, but for the crystal, the spin–orbit shifts and the glass's ε∞, which are VASP's.", "check_against_measurements": {"summary": "This method failed its check, against 20 barriers for holes by photoemission on MoS₂ and WS₂ of one or more layers. A change of insulator was 1.31 eV off (root mean square), where 0.5 was allowed and predicting no change gives 1.28. The values were 1.0 eV off, and the worst, one each of TiO₂ and ZnO, 2.5 eV. Three changes of channel on silica were 0.95 eV off, against 0.57. Six conduction edges by internal photoemission were from 0.4 eV too low to 1.4 eV too high. These figures are from before hydrogen was tethered to the anions in the melt. The channel's gap, which the barrier for electrons subtracts, is unchecked, as are the density, the permittivity and the bonds.", "properties": {}}, "caveats": ["The barriers rest on the dipoles of the film's faces, which the potential and the assumed amount of hydrogen set, and the standard errors leave that out. The potential feels no long-range field, and nothing keeps a film unpolarised. So a stack's barriers are for the film's middle, between faces whose own can differ by 2 eV. An insulator that is grown on a sheet may meet it quite differently, and its screening of the sheet's gap isn't included.", "A stack has a gap if r²SCAN gives it over 0.3 eV at its one k-point. The others are averaged in, and the mean is unsound if they are the majority.", "By our own rule, a cell is partly crystallised if its cations' strongest Bragg peak is over half a perfect crystal's. Glassy ones have 0.15 to 0.4 of it, and some lie between.", "The hybrid's gaps of these glasses can miss those of real films by about 2 eV either way. Silica's is 9.9 eV against a measured 8.9 (Afanas'ev and Stesmans, 2000).", "The quick quench leaves defects in some films, such as molecules of water, or silicon with under four anions."], "against_photoemission": "This very pair wasn't compared. In the check's Al₂O₃ on monolayer MoS₂, the insulator's conduction edge over the channel's valence edge is 0.31 eV above one group's measured value, and the barrier for holes is 0.61 eV below one group's measured value. In the check's Al₂O₃ on multilayer MoS₂, the barrier for holes is within 0.1 eV of the median of 2 series of measurements (whose values span 0.0 eV). This design may miss by another amount.", "this_stack": {"electron_barrier_ev": 2.554, "hole_barrier_ev": 2.857, "r2scan_gap_at_one_k_point_ev": 2.128}, "mean_of_all_stacks": {"electron_barrier_ev": 2.231, "hole_barrier_ev": 3.182, "percent_with_a_gap": 93.75}, "partly_crystallised": false, "strongest_bragg_peak_of_the_cations": 0.2, "closest_pair_across_without_hydrogen": {"atoms": "S–O", "angstrom": 2.97}, "hydrogens_on_no_anion": 0, "oxygens_with_two_or_more_hydrogens": 0, "silicons_with_under_four_anions": 0, "quench_ps": 14.1, "structure_from_learned_potential": {"lattice_angstrom": [[11.0, 0.0, 0.0], [-5.5, 9.526, 0.0], [0.0, 0.0, 26.437]], "sites_fractional": [["Mo", 0.1752, 0.6653, 0.0516], ["S", 0.8439, 0.3353, 0.9923], ["S", 0.842, 0.3318, 0.1099], ["Mo", 0.3419, 0.0001, 0.0506], ["S", 0.0091, 0.6648, 0.9933], ["S", 0.0101, 0.6672, 0.1107], ["Mo", 0.1753, 0.1663, 0.051], ["S", 0.8425, 0.832, 0.9924], ["S", 0.8433, 0.8353, 0.1099], ["Mo", 0.3414, 0.4994, 0.0515], ["S", 0.0102, 0.1676, 0.9919], ["S", 0.0088, 0.1664, 0.1095], ["Mo", 0.5086, 0.8328, 0.0504], ["S", 0.1757, 0.4997, 0.9926], ["S", 0.1751, 0.4991, 0.1103], ["Mo", 0.5079, 0.3327, 0.0515], ["S", 0.175, 0.9996, 0.9921], ["S", 0.1767, 0.0006, 0.1098], ["Mo", 0.6757, 0.6676, 0.0519], ["S", 0.3413, 0.3334, 0.9928], ["S", 0.3411, 0.3327, 0.1102], ["Mo", 0.8432, 0.0006, 0.0502], ["S", 0.5088, 0.6649, 0.9925], ["S", 0.5081, 0.6677, 0.1101], ["Mo", 0.6755, 0.1673, 0.0501], ["S", 0.3404, 0.832, 0.9921], ["S", 0.3432, 0.8345, 0.1094], ["Mo", 0.8443, 0.5, 0.0522], ["S", 0.5079, 0.1676, 0.9919], ["S", 0.5087, 0.1658, 0.1096], ["Mo", 0.0098, 0.8327, 0.0513], ["S", 0.6784, 0.5018, 0.9944], ["S", 0.6754, 0.5, 0.1104], ["Mo", 0.0094, 0.3333, 0.0511], ["S", 0.6757, 0.0, 0.9913], ["S", 0.676, 0.0009, 0.1081], ["Al", 0.0924, 0.4989, 0.6473], ["O", 0.4427, 0.3851, 0.6328], ["O", 0.1729, 0.9485, 0.3773], ["O", 0.4754, 0.74, 0.7291], ["O", 0.016, 0.6424, 0.8035], ["O", 0.3366, 0.2342, 0.3529], ["O", 0.5535, 0.7261, 0.2651], ["Al", 0.4981, 0.8819, 0.384], ["O", 0.0781, 0.6241, 0.6061], ["O", 0.9516, 0.3396, 0.8061], ["Al", 0.2624, 0.5779, 0.5448], ["O", 0.3461, 0.5361, 0.8724], ["Al", 0.099, 0.3704, 0.3764], ["O", 0.3729, 0.7664, 0.5346], ["Si", 0.8807, 0.3238, 0.3227], ["Si", 0.7267, 0.8827, 0.6363], ["O", 0.7496, 0.6133, 0.8268], ["O", 0.6704, 0.5335, 0.5019], ["O", 0.7884, 0.9502, 0.3107], ["O", 0.9023, 0.2275, 0.3746], ["O", 0.92, 0.3449, 0.6456], ["O", 0.8318, 0.4434, 0.5563], ["Al", 0.424, 0.7885, 0.6648], ["O", 0.5429, 0.1926, 0.367], ["Al", 0.538, 0.9178, 0.7598], ["O", 0.6676, 0.014, 0.5412], ["O", 0.9629, 0.1906, 0.7295], ["Al", 0.1151, 0.261, 0.5864], ["O", 0.092, 0.5555, 0.5134], ["O", 0.5805, 0.5015, 0.3167], ["O", 0.9791, 0.7643, 0.647], ["Al", 0.7283, 0.867, 0.4531], ["O", 0.3298, 0.8495, 0.6249], ["O", 0.6679, 0.3211, 0.8172], ["Al", 0.5809, 0.1488, 0.3068], ["Al", 0.039, 0.5012, 0.7774], ["O", 0.3948, 0.2255, 0.4421], ["O", 0.9608, 0.0683, 0.8245], ["O", 0.4191, 0.5013, 0.4398], ["O", 0.8733, 0.0082, 0.487], ["Al", 0.8677, 0.6502, 0.7797], ["O", 0.4783, 0.8192, 0.8221], ["O", 0.1914, 0.8059, 0.4746], ["O", 0.9974, 0.7872, 0.895], ["O", 0.9686, 0.7073, 0.5305], ["O", 0.2828, 0.3926, 0.7279], ["Al", 0.3703, 0.9987, 0.5869], ["O", 0.5283, 0.4188, 0.8919], ["Al", 0.826, 0.426, 0.6879], ["O", 0.532, 0.9636, 0.3203], ["Al", 0.1265, 0.2273, 0.7088], ["Al", 0.6218, 0.4408, 0.833], ["Al", 0.7823, 0.603, 0.4478], ["O", 0.4054, 0.7603, 0.4378], ["O", 0.2307, 0.9335, 0.6999], ["O", 0.1369, 0.2509, 0.4245], ["Al", 0.3234, 0.5729, 0.7302], ["O", 0.7439, 0.257, 0.7195], ["Al", 0.3237, 0.6561, 0.8403], ["Si", 0.5186, 0.3014, 0.6519], ["Al", 0.4042, 0.3887, 0.5701], ["Al", 0.334, 0.1651, 0.5079], ["Al", 0.626, 0.914, 0.2779], ["Al", 0.0921, 0.6338, 0.4507], ["O", 0.7651, 0.0303, 0.6591], ["O", 0.1505, 0.5345, 0.4136], ["O", 0.4903, 0.3019, 0.543], ["Al", 0.8435, 0.1944, 0.6843], ["O", 0.4131, 0.5374, 0.5392], ["Al", 0.6538, 0.1932, 0.7785], ["Al", 0.347, 0.082, 0.3866], ["O", 0.6761, 0.2854, 0.4746], ["O", 0.7565, 0.1937, 0.292], ["O", 0.4595, 0.2473, 0.7114], ["Al", 0.8545, 0.7258, 0.6896], ["Al", 0.1276, 0.9458, 0.748], ["O", 0.1171, 0.2029, 0.6461], ["O", 0.3926, 0.031, 0.5202], ["Si", 0.8272, 0.0415, 0.5447], ["Al", 0.6719, 0.3788, 0.5256], ["O", 0.7344, 0.7722, 0.6721], ["Al", 0.0409, 0.081, 0.4522], ["O", 0.8265, 0.4338, 0.3303], ["O", 0.708, 0.0613, 0.7859], ["O", 0.7202, 0.715, 0.4337], ["O", 0.9482, 0.8185, 0.7469], ["O", 0.3657, 0.4236, 0.2701], ["Al", 0.4683, 0.5809, 0.3116], ["O", 0.6124, 0.7723, 0.5032], ["Al", 0.1014, 0.7799, 0.8482], ["O", 0.5081, 0.9553, 0.6947], ["Al", 0.5499, 0.8334, 0.5517], ["Al", 0.1182, 0.0822, 0.8342], ["O", 0.2695, 0.6096, 0.6721], ["Al", 0.3466, 0.5981, 0.4054], ["O", 0.7994, 0.5606, 0.7215], ["Al", 0.3726, 0.8826, 0.4757], ["O", 0.4623, 0.7043, 0.3544], ["O", 0.9594, 0.6733, 0.426], ["Al", 0.3664, 0.2996, 0.7519], ["O", 0.8107, 0.9139, 0.5821], ["O", 0.4753, 0.0533, 0.7694], ["Al", 0.4439, 0.3216, 0.2999], ["Al", 0.4198, 0.0514, 0.7038], ["O", 0.6792, 0.95, 0.4063], ["O", 0.1894, 0.1367, 0.7519], ["Al", 0.1485, 0.8152, 0.6359], ["O", 0.6334, 0.9703, 0.2175], ["Al", 0.5932, 0.2923, 0.4221], ["O", 0.5546, 0.8012, 0.6178], ["O", 0.8653, 0.7237, 0.3375], ["O", 0.2442, 0.2474, 0.5473], ["O", 0.4517, 0.1325, 0.6338], ["O", 0.1856, 0.9316, 0.5812], ["Si", 0.982, 0.5781, 0.554], ["Al", 0.7517, 0.5415, 0.3415], ["Al", 0.9957, 0.8313, 0.38], ["Al", 0.1164, 0.872, 0.5196], ["O", 0.1549, 0.9426, 0.8155], ["O", 0.0146, 0.5158, 0.7115], ["O", 0.9406, 0.9732, 0.399], ["Al", 0.3655, 0.3917, 0.8645], ["O", 0.2864, 0.4446, 0.3619], ["O", 0.2307, 0.7365, 0.8722], ["O", 0.6852, 0.4696, 0.4032], ["O", 0.6832, 0.3873, 0.6456], ["O", 0.0476, 0.3979, 0.3139], ["Al", 0.5491, 0.5941, 0.4871], ["Al", 0.8984, 0.1638, 0.7941], ["O", 0.9558, 0.1905, 0.5563], ["O", 0.1757, 0.4474, 0.5919], ["Al", 0.3214, 0.3311, 0.4054], ["O", 0.4204, 0.9781, 0.4163], ["O", 0.1441, 0.0284, 0.4876], ["O", 0.2383, 0.2196, 0.8678], ["O", 0.229, 0.5826, 0.7838], ["O", 0.4533, 0.3955, 0.8043], ["Al", 0.8355, 0.0424, 0.3705], ["O", 0.4987, 0.2183, 0.2707], ["H", 0.2655, 0.3861, 0.2722], ["H", 0.6837, 0.0685, 0.2091], ["H", 0.5622, 0.7092, 0.2299], ["H", 0.8085, 0.8725, 0.3116], ["H", 0.2546, 0.7588, 0.9077], ["H", 0.5432, 0.8755, 0.8482], ["H", 0.8983, 0.7358, 0.8867], ["H", 0.5722, 0.4611, 0.9236]]}, "structure_after_r2scan": {"lattice_angstrom": [[11.0, 0.0, 0.0], [-5.5, 9.526, 0.0], [0.0, 0.0, 26.437]], "sites_fractional": [["Mo", 0.1936, 0.6829, 0.0568], ["S", 0.8611, 0.351, 0.9967], ["S", 0.8595, 0.3487, 0.115], ["Mo", 0.3601, 0.017, 0.0558], ["S", 0.0278, 0.6824, 0.9978], ["S", 0.0269, 0.6833, 0.1158], ["Mo", 0.193, 0.1828, 0.0559], ["S", 0.8602, 0.8492, 0.9969], ["S", 0.8606, 0.8512, 0.1152], ["Mo", 0.3601, 0.5167, 0.0565], ["S", 0.0272, 0.1837, 0.9965], ["S", 0.0263, 0.1827, 0.1149], ["Mo", 0.5273, 0.8504, 0.0559], ["S", 0.1938, 0.517, 0.9973], ["S", 0.193, 0.5157, 0.1156], ["Mo", 0.5262, 0.3496, 0.0561], ["S", 0.1925, 0.0158, 0.9967], ["S", 0.1937, 0.0167, 0.115], ["Mo", 0.6937, 0.6841, 0.0566], ["S", 0.359, 0.3501, 0.9972], ["S", 0.3596, 0.3491, 0.1153], ["Mo", 0.8604, 0.0168, 0.0554], ["S", 0.5269, 0.6829, 0.9972], ["S", 0.5269, 0.6843, 0.1156], ["Mo", 0.6933, 0.1838, 0.0552], ["S", 0.3593, 0.849, 0.997], ["S", 0.3614, 0.8513, 0.1152], ["Mo", 0.861, 0.5166, 0.0565], ["S", 0.526, 0.1839, 0.9965], ["S", 0.5269, 0.1831, 0.1148], ["Mo", 0.0268, 0.8495, 0.0561], ["S", 0.6946, 0.5179, 0.9978], ["S", 0.6932, 0.5163, 0.1153], ["Mo", 0.0267, 0.3497, 0.056], ["S", 0.6933, 0.0165, 0.9962], ["S", 0.6946, 0.0183, 0.1139], ["Al", 0.0905, 0.5, 0.6457], ["O", 0.4396, 0.3867, 0.631], ["O", 0.1685, 0.9356, 0.3748], ["O", 0.4734, 0.743, 0.728], ["O", 0.0146, 0.6476, 0.8021], ["O", 0.3298, 0.2205, 0.3514], ["O", 0.5105, 0.6853, 0.2628], ["Al", 0.4945, 0.8757, 0.3848], ["O", 0.0775, 0.6238, 0.6035], ["O", 0.9494, 0.3452, 0.8047], ["Al", 0.2598, 0.5752, 0.5433], ["O", 0.3463, 0.5422, 0.8717], ["Al", 0.0966, 0.3622, 0.3743], ["O", 0.3706, 0.7642, 0.5336], ["Si", 0.8759, 0.3158, 0.3215], ["Si", 0.7246, 0.8854, 0.635], ["O", 0.7489, 0.617, 0.8263], ["O", 0.6673, 0.5282, 0.5004], ["O", 0.7625, 0.9147, 0.3124], ["O", 0.8989, 0.2157, 0.3717], ["O", 0.9178, 0.3475, 0.6448], ["O", 0.8299, 0.4401, 0.5541], ["Al", 0.4216, 0.7913, 0.6635], ["O", 0.5404, 0.1851, 0.3649], ["Al", 0.5357, 0.921, 0.7586], ["O", 0.6656, 0.0112, 0.538], ["O", 0.9602, 0.1944, 0.7282], ["Al", 0.1115, 0.2588, 0.5856], ["O", 0.0909, 0.5521, 0.5113], ["O", 0.5673, 0.4825, 0.3164], ["O", 0.9741, 0.7585, 0.6459], ["Al", 0.7278, 0.863, 0.4527], ["O", 0.3258, 0.851, 0.6239], ["O", 0.6625, 0.3217, 0.817], ["Al", 0.5765, 0.1333, 0.3052], ["Al", 0.0378, 0.5068, 0.776], ["O", 0.3922, 0.2196, 0.4405], ["O", 0.9608, 0.0756, 0.8233], ["O", 0.4175, 0.4951, 0.4375], ["O", 0.8735, 0.0061, 0.4855], ["Al", 0.8655, 0.6547, 0.7788], ["O", 0.4749, 0.8241, 0.8208], ["O", 0.1883, 0.8012, 0.473], ["O", 0.9948, 0.7829, 0.8964], ["O", 0.9661, 0.7045, 0.5284], ["O", 0.2791, 0.3945, 0.7267], ["Al", 0.3654, 0.9997, 0.5861], ["O", 0.5292, 0.426, 0.8919], ["Al", 0.8235, 0.4297, 0.6868], ["O", 0.5235, 0.95, 0.3209], ["Al", 0.1231, 0.2286, 0.7077], ["Al", 0.6207, 0.4448, 0.8325], ["Al", 0.7798, 0.5968, 0.4462], ["O", 0.3991, 0.7528, 0.437], ["O", 0.227, 0.9356, 0.6991], ["O", 0.1363, 0.2465, 0.421], ["Al", 0.3215, 0.5759, 0.7291], ["O", 0.7405, 0.2602, 0.7183], ["Al", 0.322, 0.6607, 0.8394], ["Si", 0.5154, 0.3032, 0.6508], ["Al", 0.4001, 0.3859, 0.5681], ["Al", 0.3307, 0.162, 0.5062], ["Al", 0.5947, 0.869, 0.281], ["Al", 0.0921, 0.6292, 0.4483], ["O", 0.7632, 0.0334, 0.6576], ["O", 0.15, 0.5269, 0.4116], ["O", 0.4858, 0.2977, 0.5417], ["Al", 0.8398, 0.197, 0.6832], ["O", 0.4086, 0.5337, 0.5366], ["Al", 0.6498, 0.1962, 0.7773], ["Al", 0.3418, 0.0719, 0.3849], ["O", 0.6711, 0.278, 0.4737], ["O", 0.7537, 0.186, 0.2904], ["O", 0.4557, 0.2503, 0.7104], ["Al", 0.8513, 0.7271, 0.6883], ["Al", 0.1246, 0.947, 0.7474], ["O", 0.1143, 0.1993, 0.6451], ["O", 0.3865, 0.0268, 0.5193], ["Si", 0.8258, 0.0414, 0.5425], ["Al", 0.668, 0.3734, 0.5244], ["O", 0.7321, 0.7751, 0.671], ["Al", 0.0383, 0.0766, 0.4492], ["O", 0.8214, 0.4259, 0.3295], ["O", 0.7059, 0.0656, 0.7847], ["O", 0.7205, 0.7115, 0.4331], ["O", 0.9449, 0.8216, 0.7453], ["O", 0.3554, 0.3932, 0.2668], ["Al", 0.4417, 0.5496, 0.312], ["O", 0.6102, 0.7676, 0.5022], ["Al", 0.0978, 0.7824, 0.8481], ["O", 0.5053, 0.9581, 0.6934], ["Al", 0.5482, 0.8313, 0.55], ["Al", 0.1194, 0.0907, 0.8312], ["O", 0.2675, 0.6115, 0.6708], ["Al", 0.3453, 0.5929, 0.404], ["O", 0.7958, 0.5628, 0.7211], ["Al", 0.3692, 0.8783, 0.4756], ["O", 0.4622, 0.6967, 0.353], ["O", 0.9565, 0.665, 0.4239], ["Al", 0.3648, 0.3041, 0.7514], ["O", 0.8093, 0.9151, 0.5809], ["O", 0.4718, 0.0563, 0.7681], ["Al", 0.4378, 0.3014, 0.2976], ["Al", 0.4161, 0.0533, 0.7028], ["O", 0.6755, 0.9448, 0.4067], ["O", 0.187, 0.1399, 0.7523], ["Al", 0.1437, 0.8134, 0.6339], ["O", 0.619, 0.9393, 0.2216], ["Al", 0.5901, 0.2838, 0.4205], ["O", 0.5529, 0.8042, 0.6165], ["O", 0.8556, 0.7132, 0.3365], ["O", 0.2395, 0.2444, 0.5458], ["O", 0.448, 0.1339, 0.6329], ["O", 0.1802, 0.9307, 0.5798], ["Si", 0.98, 0.5753, 0.5517], ["Al", 0.7419, 0.5301, 0.3401], ["Al", 0.9904, 0.8219, 0.3777], ["Al", 0.1144, 0.8694, 0.5176], ["O", 0.1495, 0.9447, 0.8151], ["O", 0.0129, 0.5201, 0.7102], ["O", 0.9374, 0.9665, 0.3965], ["Al", 0.3665, 0.3986, 0.8637], ["O", 0.2878, 0.4396, 0.3582], ["O", 0.2266, 0.7373, 0.8718], ["O", 0.6804, 0.4621, 0.4024], ["O", 0.6802, 0.3899, 0.6446], ["O", 0.0436, 0.393, 0.3129], ["Al", 0.5471, 0.5899, 0.4852], ["Al", 0.8964, 0.1693, 0.793], ["O", 0.9527, 0.1908, 0.5551], ["O", 0.1734, 0.4457, 0.5909], ["Al", 0.3219, 0.324, 0.4032], ["O", 0.4189, 0.9744, 0.4165], ["O", 0.1419, 0.0255, 0.4851], ["O", 0.2402, 0.226, 0.8656], ["O", 0.2275, 0.5869, 0.7827], ["O", 0.454, 0.4027, 0.8032], ["Al", 0.8261, 0.0284, 0.3672], ["O", 0.4896, 0.1958, 0.2684], ["H", 0.2557, 0.349, 0.2614], ["H", 0.686, 0.037, 0.2173], ["H", 0.5155, 0.6672, 0.2274], ["H", 0.7884, 0.8404, 0.3151], ["H", 0.2402, 0.7475, 0.9081], ["H", 0.5358, 0.8833, 0.8474], ["H", 0.8961, 0.7377, 0.888], ["H", 0.5763, 0.4789, 0.9216]]}, "definitions": "The barrier for holes is the channel's valence edge less the insulator's, and that for electrons is the insulator's conduction edge less the channel's. By our own rule, the glass's valence edge passes over one filled level for every 20 anions, which in oxides usually puts it 0.2 to 0.7 eV under the highest, and with nitrogen can put it further. Its conduction edge passes over up to as many empty levels that are spread over fewer than ten atoms.", "run_times": ["r²SCAN and HSE06 on the channel in our DFT code, 2 runs (3 to 12 atoms): 8 to 30 s each on 16 vCPUs (AMD EPYC, Intel Xeon).", "melt, quench and vibrations of the glass with PET-MAD, 6 runs (125 atoms): 2,697 to 4,099 s each on 4 vCPUs (AMD EPYC).", "r²SCAN relaxation of the glass in our DFT code, 6 runs (125 atoms): 99 to 333 s each on 16 vCPUs (AMD EPYC, Intel Xeon).", "levels of the glass in our DFT code, once with HSE06 and twice with dielectric-dependent PBE0, 6 runs (125 atoms): 133 to 356 s each on 16 vCPUs (AMD EPYC, Intel Xeon).", "melt and quench of the film with PET-MAD, 16 runs (147 atoms): 881 to 2,013 s each on 4 vCPUs (Intel Xeon).", "relaxation of the sheet on the film with PET-MAD and D3, 16 runs (183 atoms): 422 to 798 s each on 4 vCPUs (AMD EPYC).", "r²SCAN+rVV10 relaxation of the stack in our DFT code, 16 runs (183 atoms): 65 to 716 s each on 16 vCPUs (AMD EPYC, Intel Xeon)."]}